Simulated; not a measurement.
{"subject": "SnO₂ with Bi on 4.17% of the Sn sites (1.1×10²¹ cm⁻³)", "series": ["Dopants on 4.17% of the Sn sites of SnO₂ (1.1×10²¹ cm⁻³)", "Bi on Sn in SnO₂"], "host": {"name": "SnO₂", "space_group": "P4_2/mnm", "conventional_vectors_ang": {"a": [4.759, 0.0, 0.0], "b": [0.0, 4.759, 0.0], "c": [0.0, 0.0, 3.201]}, "about": "Its lattice was relaxed beforehand in our DFT code, with r²SCAN.", "conduction_edge_at": "Γ", "valence_edge_at": "Γ"}, "cell": {"about": "One neutral dopant in a periodic cell with the undoped lattice, so the dopants form an ordered array, all of them substitutional, with no pairs, clusters or compensating defects. It doesn't show whether so much can be dissolved, or how much of it would be active in a real sample. In particular, one neutral dopant can't form a negative DX centre by taking another's electron.", "formula": "Sn23O48Bi", "nearest_dopants_apart_ang": 9.5, "vectors_ang": [[0.0, 9.519, 0.0], [-9.519, 0.0, 0.0], [4.759, 4.759, 9.603]]}, "structure": {"method": "r²SCAN in VASP 6.6.1 (our patched build), on a k-mesh of 3×3×3, through Γ, with our own optimiser. PBEsol first relaxed 6 starts with no symmetry in a cell of 72 atoms: the dopant on its site, with its neighbours moved out or in, with a bond broken in either of two ways, and shaken. r²SCAN then relaxed the lowest few there, each with the symmetry that it nearly had, and the best once more with no symmetry and a bond stretched. A form with less symmetry is taken only if it's lower by about 0.03 eV. In r²SCAN, a dopant whose valence differs from the replaced atom's began with a moment, and unless one is given lost it, or was lower without it. A hybrid's own relaxation, which wasn't run, might trap a carrier that this leaves free.", "site": "Sn site, beside 6 O", "point_group": "mmm", "keeps_the_site's_symmetry": true, "dopant's_move_ang": 0.0, "bonds_ang": ["O 2.153", "O 2.153", "O 2.182", "O 2.182", "O 2.182", "O 2.182"], "moment_bohr_magnetons": 0.93, "the_replaced_atom's_bonds_ang": ["O 2.058", "O 2.058", "O 2.067", "O 2.067", "O 2.067", "O 2.067"], "atoms_near_the_dopant_ang": ["Bi 0.000 0.000 0.000", "O 1.523 1.523 0.000", "O -1.523 -1.523 0.000", "O -0.956 0.956 1.713", "O -0.956 0.956 -1.713", "O 0.956 -0.956 1.713", "O 0.956 -0.956 -1.713", "Sn 0.000 0.000 -3.251", "Sn 0.000 0.000 3.251", "O -3.279 1.438 0.000", "O -1.438 3.279 0.000", "O 1.438 -3.279 0.000", "O 3.279 -1.438 0.000", "Sn -2.396 2.396 1.612", "Sn -2.396 2.396 -1.612", "Sn 2.396 -2.396 1.612", "Sn 2.396 -2.396 -1.612", "Sn 2.408 2.408 1.615", "Sn 2.408 2.408 -1.615", "Sn -2.408 -2.408 1.615", "Sn -2.408 -2.408 -1.615", "O 1.463 1.463 -3.202", "O -1.463 -1.463 3.202", "O -1.463 -1.463 -3.202", "O 1.463 1.463 3.202"]}, "lattice_strain": {"method": "r²SCAN in VASP 6.6.1 (our patched build): the doped cell's stress, less the undoped cell's and corrected for the plane waves' cutoff and the forces left on its atoms, over the host's stiffness. This is the strain that would free the cell, to first order, averaged over the dopant's orientations. It includes the free carriers' own effect. The bands below are at the undoped lattice, and the gap's further change is the undoped host's under this strain, in r²SCAN.", "known_error": "Against measured lattices, for 17 dopants in Si, Ge, diamond, GaAs, GaSb and two oxides, the median error in the strain over the dopants' density was 0.25 Å³, or 9%, with every sign right, which passed our check. In those oxides, Nb's in SrTiO₃ was 1% too large, and Sn's in In₂O₃ 37% too small. It has no layered host.", "mean_linear_strain_percent": 0.358, "by_axis_percent": {"across c": 0.329, "along c": 0.417}, "linear_strain_over_the_dopants'_density_ang3": 3.12, "gap's_further_change_eV": -0.127}, "bands": {"method": "Each method is a self-consistent run in VASP 6.6.1 (our patched build) on the structure above, with a Gaussian smearing of 0.08 eV and no spin–orbit coupling. Our own script unfolds its orbitals by projecting them on the host's Bloch states. A doped cell's band edge is where most of the weight of the host's edge state has gone, so the dopant's own states may lie in the gap beyond it. Where the dopant splits degenerate states, an edge or valley is the mean of those that fold onto one k-point of the cell. Changes are from the same cell with no dopant, and an edge's own shift is against the mean potential at the cores of the host's atoms beyond the dopant's neighbours. A share on an atom is that of the weight within all the atoms' spheres. Carriers count as free where over half of their orbital (or 35%, if that gives a whole number of them) lies on the host's few states nearest the edge, or nearly all on its nearest dozen, and the edge itself holds some. Two filled orbitals that share one such state evenly count as one. The plane waves reach 430 eV, with the PAW files Bi_d_GW, O_GW and Sn_d. Levels are from the doped cell's valence edge, and their ranges are over the k-points that were run. The dopant's own are the states with over a quarter of their weight on it, within the energies that were looked at. For these levels, an edge that isn't well defined is taken as the undoped cell's, aligned by the potential at the cores, or, in a cell with no free carriers or partly filled band, as its lowest empty level, if that is higher.", "known_error": "Which of a dopant's carriers are bound, and its own levels, weren't checked against measurements, and one dopant in a cell can't be a mixture of charge states. Mo on 6.25% of In₂O₃'s In sites has no free electrons here in HSE06, though measured Mo-doped films have 2 to 5×10²⁰ cm⁻³. In our tests on F in ZnO and Al in Si, a cutoff of 620 eV with finer grids moved the meta-GGAs' change of gap, Fermi level and mass by at most 1%. For Al in 54 atoms of Si, a finer k-mesh moved HSE06's by 3%, 1% and under 1%. The array's shape matters. For 147 dopants in two shapes of cell, scaled to one concentration, r²SCAN's change of gap differed by a median of 0.012 eV (28% of it), and for one in ten by over 0.04 eV, or more than its own size.", "HSE06, a screened hybrid": {"k_mesh": "2×2×2, shifted off Γ", "spin": "It was started with a moment, and the array's moments are all parallel. An edge's level is the two spins' mean.", "outcome": "It gives no free carriers.", "moment_bohr_magnetons": {"cell": 1.0, "in_the_dopant's_sphere": 0.3, "in_its_neighbours'": 0.6}, "undoped_gap_eV": 2.828, "conduction_edge": {"note": "It isn't well defined, since the dopant spreads its weight over levels that lie well apart.", "split_in_the_majority_spin_between": [{"shift_eV": -1.325, "weight_percent": 44}, {"shift_eV": 0.673, "weight_percent": 55}]}, "valence_edge": {"shift_eV": -0.018, "weight_kept_percent": 99, "on_the_dopant_percent": 0.0, "minority_spin_over_majority_eV": 0.018}, "gap_between_the_cell's_filled_and_empty_bands_at_the_k_points_run_eV": 0.4, "impurity_bands_in_the_gap": [{"spin": "majority", "range_at_its_few_k_points_eV": [1.52, 1.93], "on_the_dopant_percent": 33, "on_its_neighbours_percent": 47, "can_hold_electrons": 1}], "dopant's_own_levels": [{"shell": "s", "spin": "majority", "range_at_its_few_k_points_eV": [1.71, 1.93], "on_the_dopant_percent": 33}], "energies_looked_at_eV": [-1.1, 6.3], "notes": ["Its k-mesh is too coarse to give a wide band's mean level or filling, and may part one such band into several entries."]}, "r²SCAN, a meta-GGA": {"k_mesh": "4×4×4, shifted off Γ", "spin": "It was started with a moment, and the array's moments are all parallel. An edge's level is the two spins' mean.", "outcome": "The dopant mixes so strongly with the host's conduction band that its electrons are neither clearly free nor clearly bound, so they are given no number, Fermi level or mass.", "moment_bohr_magnetons": {"cell": 0.88, "in_the_dopant's_sphere": 0.24, "in_its_neighbours'": 0.52}, "undoped_gap_eV": 1.787, "conduction_edge": {"note": "It isn't well defined, since the dopant spreads its weight over levels that lie well apart.", "split_in_the_majority_spin_between": [{"shift_eV": -0.813, "weight_percent": 57}, {"shift_eV": 0.772, "weight_percent": 42}]}, "valence_edge": {"shift_eV": -0.021, "weight_kept_percent": 99, "on_the_dopant_percent": 0.0, "minority_spin_over_majority_eV": 0.015}, "gap_between_the_cell's_filled_and_empty_bands_at_the_k_points_run_eV": -0.242, "impurity_bands_in_the_gap": [{"spin": "majority", "mean_eV": 1.41, "range_eV": [1.0, 1.51], "filled_percent": 94, "on_the_dopant_percent": 30, "on_its_neighbours_percent": 47, "can_hold_electrons": 1}], "dopant's_own_levels": [{"shell": "s", "lies": "in the gap", "spin": "majority", "mean_eV": 1.42, "range_eV": [1.21, 1.51], "filled_percent": 93, "on_the_dopant_percent": 30}, {"shell": "s", "lies": "in the conduction band", "spin": "minority", "mean_eV": 1.87, "range_eV": [1.74, 1.97], "filled_percent": 0, "on_the_dopant_percent": 30}], "energies_looked_at_eV": [-1.2, 5.3], "notes": ["The cell's own gap is negative, as its filled and empty bands overlap."]}, "TASK, a meta-GGA made for band gaps": {"k_mesh": "4×4×4, shifted off Γ", "spin": "It was started with a moment, and the array's moments are all parallel. An edge's level is the two spins' mean.", "outcome": "The dopant mixes so strongly with the host's conduction band that its electrons are neither clearly free nor clearly bound, so they are given no number, Fermi level or mass.", "moment_bohr_magnetons": {"cell": 0.99, "in_the_dopant's_sphere": 0.3, "in_its_neighbours'": 0.62}, "undoped_gap_eV": 2.653, "conduction_edge": {"note": "It isn't well defined, since the dopant spreads its weight over levels that lie well apart.", "split_in_the_minority_spin_between": [{"shift_eV": -0.857, "weight_percent": 54}, {"shift_eV": 0.758, "weight_percent": 44}]}, "valence_edge": {"shift_eV": -0.015, "weight_kept_percent": 99, "on_the_dopant_percent": 0.0, "minority_spin_over_majority_eV": 0.027}, "gap_between_the_cell's_filled_and_empty_bands_at_the_k_points_run_eV": 0.129, "conduction_band_at_the_level_that_one_electron_for_each_dopant_would_reach": {"slope_over_the_undoped_band's": 0.93, "with_only_the_seven_nearest_put_down_to_the_array": 0.91, "with_the_array's_own_slowing": 0.78, "weight_kept_percent": 82, "on_the_dopant_percent": 2.2, "mostly_in_its_shell": "s", "on_the_replaced_atom_when_undoped_percent": 2.3}, "impurity_bands_in_the_gap": [{"spin": "majority", "mean_eV": 1.61, "range_eV": [1.36, 1.68], "filled_percent": 100, "on_the_dopant_percent": 32, "on_its_neighbours_percent": 50, "can_hold_electrons": 1}, {"spin": "minority", "mean_eV": 2.17, "range_eV": [1.81, 2.27], "filled_percent": 0, "on_the_dopant_percent": 32, "on_its_neighbours_percent": 47, "can_hold_electrons": 1}], "dopant's_own_levels": [{"shell": "s", "lies": "in the gap", "spin": "majority", "mean_eV": 1.61, "range_eV": [1.4, 1.68], "filled_percent": 100, "on_the_dopant_percent": 32}, {"shell": "s", "lies": "in the gap", "spin": "minority", "mean_eV": 2.18, "range_eV": [1.87, 2.27], "filled_percent": 0, "on_the_dopant_percent": 32}], "energies_looked_at_eV": [-1.2, 6.2]}, "LAK, a meta-GGA made for gaps and bonding": {"k_mesh": "4×4×4, shifted off Γ", "spin": "It was started with a moment, and the array's moments are all parallel. An edge's level is the two spins' mean.", "outcome": "The dopant mixes so strongly with the host's conduction band that its electrons are neither clearly free nor clearly bound, so they are given no number, Fermi level or mass.", "moment_bohr_magnetons": {"cell": 0.99, "in_the_dopant's_sphere": 0.29, "in_its_neighbours'": 0.61}, "undoped_gap_eV": 2.197, "conduction_edge": {"note": "It isn't well defined, since the dopant spreads its weight over levels that lie well apart.", "split_in_the_majority_spin_between": [{"shift_eV": -1.093, "weight_percent": 46}, {"shift_eV": 0.645, "weight_percent": 53}]}, "valence_edge": {"shift_eV": -0.017, "weight_kept_percent": 99, "on_the_dopant_percent": 0.0, "minority_spin_over_majority_eV": 0.021}, "gap_between_the_cell's_filled_and_empty_bands_at_the_k_points_run_eV": 0.106, "conduction_band_at_the_level_that_one_electron_for_each_dopant_would_reach": {"slope_over_the_undoped_band's": 0.92, "with_only_the_seven_nearest_put_down_to_the_array": 0.91, "with_the_array's_own_slowing": 0.75, "weight_kept_percent": 79, "on_the_dopant_percent": 2.8, "mostly_in_its_shell": "s", "on_the_replaced_atom_when_undoped_percent": 2.3}, "impurity_bands_in_the_gap": [{"spin": "majority", "mean_eV": 1.43, "range_eV": [1.12, 1.51], "filled_percent": 100, "on_the_dopant_percent": 31, "on_its_neighbours_percent": 49, "can_hold_electrons": 1}, {"spin": "minority", "mean_eV": 2.11, "range_eV": [1.62, 2.24], "filled_percent": 0, "on_the_dopant_percent": 30, "on_its_neighbours_percent": 43, "can_hold_electrons": 1}], "dopant's_own_levels": [{"shell": "s", "lies": "in the gap", "spin": "majority", "mean_eV": 1.43, "range_eV": [1.18, 1.51], "filled_percent": 100, "on_the_dopant_percent": 31}, {"shell": "s", "lies": "in the gap", "spin": "minority", "mean_eV": 2.15, "range_eV": [2.03, 2.24], "filled_percent": 0, "on_the_dopant_percent": 31}], "energies_looked_at_eV": [-1.2, 5.7]}}, "run_times": ["PBEsol relaxation of a doped cell in VASP, 6 runs (72 atoms): 307 to 665 s each on 8 vCPUs (AMD EPYC).", "r²SCAN relaxation of a doped cell in VASP, 3 runs (72 atoms): 2,058 to 4,201 s each on 32 vCPUs (AMD EPYC, Intel Xeon).", "r²SCAN stress of the doped cell in VASP (72 atoms): 1,483 s on 32 vCPUs (AMD EPYC).", "r²SCAN stress of the undoped cell in VASP (72 atoms): 1,057 s on 32 vCPUs (AMD EPYC).", "r²SCAN bands of the doped cell in VASP (72 atoms): 1,699 s on 32 vCPUs (AMD EPYC).", "r²SCAN bands of the undoped cell in VASP (72 atoms): 805 s on 32 vCPUs (AMD EPYC).", "TASK bands of the doped cell in VASP (72 atoms): 2,059 s on 32 vCPUs (AMD EPYC).", "TASK bands of the undoped cell in VASP (72 atoms): 666 s on 32 vCPUs (AMD EPYC).", "LAK bands of the doped cell in VASP (72 atoms): 1,073 s on 32 vCPUs (AMD EPYC).", "LAK bands of the undoped cell in VASP (72 atoms): 1,071 s on 32 vCPUs (Intel Xeon).", "HSE06 bands of the doped cell in VASP (72 atoms): 15,700 s on 32 vCPUs (AMD EPYC).", "HSE06 bands of the undoped cell in VASP (72 atoms): 6,934 s on 32 vCPUs (AMD EPYC)."]}